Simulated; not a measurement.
{"formula": "Ba3PdAs2", "space_group": "Pnma", "property": "orbital make-up of the electronic states", "method": {"name": "r²SCAN+rVV10, with Löwdin's projections of the states", "program": "our DFT code", "known_error": "In our tests on 61 crystals, our DFT code and VASP agreed within 0.05 eV on a centre and 1 point on a share nine times in ten, but another choice of orbitals often changes a share by 10 to 60% of itself, and typically moves a centre by 0.1 eV, or by 0.3 for an early metal's d and 0.7 for a metal's p."}, "notes": ["Our DFT code projects the states on free atoms' orbitals, made orthogonal by Löwdin's method, and our own script averages over energy, so counts and shares are approximate.", "A shell's centre is the mean energy of the middle 80% of its filled states, over all its element's atoms, and its marks are the means around their 10% and 90% points. Its count includes its share of the bonds, so a formally empty shell has one too.", "Energies are from the valence-band top, and states are counted down to −12 eV, or −17 for Ba 5p, As 4s and As 4p. A shell may have gaps between its marks, so its centre is a mean and needn't be a level. Weight in a distant band can pull a mark far out, and the centre too.", "The shares of the highest filled and the lowest empty state are means over any states that are degenerate with them. Those within 0.3 eV can differ, since a flatter band nearby can outweigh that state.", "The rest of the states lies in shells that aren't named, such as most elements' outer s, or in no orbital, as between the atoms. Most metals' empty p shells aren't projected on, so their neighbours' counts and shares take in part of that weight.", "The empty d shell of Ba is projected on for the shares, and not for the counts.", "The d shell of Ba is wide enough to take in part of the neighbours' states, so its weight in the filled states can be too high.", "These states are calculated without spin–orbit coupling, which would split Ba 5p."], "caution": "The crystal's structure or ground state is in some doubt; see the notes after the results.", "structure": {"cell": {"a": 12.874, "b": 4.675, "c": 12.469}, "sites": [["Ba", "4c", 0.0547, 0.25, 0.1225], ["Ba", "4c", 0.218, 0.25, 0.8], ["Ba", "4c", 0.3814, 0.25, 0.0525], ["Pd", "4c", 0.1233, 0.25, 0.3646], ["As", "4c", 0.3003, 0.25, 0.4855], ["As", "4c", 0.4747, 0.25, 0.8112]], "relaxed_in": "r²SCAN+rVV10", "starting_structure": "a calculated one from the Alexandria database"}, "values": {"filled_shells": {"Ba 5p": {"electrons_per_atom": 6.0, "centre_eV": -13.65, "lower_mark_eV": -14.1, "upper_mark_eV": -13.0}, "Pd 4d": {"electrons_per_atom": 9.6, "centre_eV": -2.53, "lower_mark_eV": -3.3, "upper_mark_eV": -1.0}, "As 4s": {"electrons_per_atom": 1.8, "centre_eV": -9.74, "lower_mark_eV": -10.9, "upper_mark_eV": -8.8}, "As 4p": {"electrons_per_atom": 4.7, "centre_eV": -1.74, "lower_mark_eV": -3.3, "upper_mark_eV": -0.6}}, "shares_within_0.3_eV_of_the_valence_band_top_percent": {"As 4p": 46, "Pd 4d": 26, "Ba 5d": 24, "the rest": 4}, "shares_within_0.3_eV_of_the_conduction_band_bottom_percent": {"Ba 5d": 68, "As 4p": 10, "Pd 4d": 4, "As 4s": 1, "the rest": 16}, "shares_of_the_highest_filled_state_percent": {"As 4p": 48, "Pd 4d": 26, "Ba 5d": 22, "the rest": 4}, "shares_of_the_lowest_empty_state_percent": {"Ba 5d": 73, "As 4p": 8, "Pd 4d": 7, "As 4s": 1, "the rest": 10}}, "ground_state": {"method": "r²SCAN+rVV10", "program": "our DFT code", "energy_above_hull_meV_per_atom": 2, "magnetic_order": "none"}, "notes_on_the_results": {"notes": ["The highest energy at which Ba 5p holds most of the states is −13.16 eV, and the next band begins 2.90 eV above that.", "The remaining notes are on the crystal's structure and ground state.", "In r²SCAN+rVV10, a gap as narrow as this crystal's is often half the real one, or less."]}, "run_times": {"this_property": ["Our DFT code, r²SCAN+rVV10 single point with density of states, 2 runs (24 atoms, 54 k-points, 300-point k-mesh for the density of states): 64 s to 2.7 min each on 16 vCPUs.", "Of these, the runs added for the analysis of the shells (methods run: r²SCAN+rVV10) used 44 vCPU-minutes.", "Of these, the runs added for the analysis of the band edges (methods run: r²SCAN+rVV10) used 17 vCPU-minutes.", "A calculation may also rest on runs that weren't added for it."]}}